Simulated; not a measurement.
{"formula": "Li2FeRh3O8", "space_group": "R-3m", "property": "Bader charges", "method": {"name": "r²SCAN+U (U = 2.5 eV on Fe), with Bader's analysis of the density", "program": "our DFT code", "known_error": "In our tests on over 100 crystals, our DFT code's and VASP's mean charges of an element differed by 0.01 e in the median, and by about 0.3 e at most, in perchlorates, where our DFT code's match a calculation with all the electrons."}, "notes": ["Sites are numbered by element in the order of the structure's list, and are given only where an element's atoms differ by 0.05 e or more.", "A Bader charge is not an oxidation state: in a salt it's usually smaller, and in an alloy it also counts how the atoms share the space.", "Our own script averages the atoms' charges, and gives any maximum of the density on a bond between two like atoms of a non-metal or metalloid to those atoms.", "Electrons between the atoms, as in an electride, count as an atom's unless the density has a maximum there.", "The remaining notes are on the crystal's structure and ground state.", "r²SCAN+U can choose the wrong magnetic order, or give one to a crystal that really has none."], "caution": "The crystal's structure or ground state is in some doubt; see the notes after the results.", "structure": {"cell": {"a": 6.062, "c": 14.3}, "sites": [["Li", "6c", 0, 0, 0.3812], ["Fe", "3a", 0, 0, 0], ["Rh", "9d", 0.5, 0, 0.5], ["O", "6c", 0, 0, 0.2363], ["O", "18h", 0.1516, 0.8484, 0.089]], "relaxed_in": "r²SCAN+U (U = 2.5 eV on Fe)", "starting_structure": "a guess, made by putting other elements into another crystal's structure, and relaxing or resizing it with learned potentials"}, "values": {"mean_charges_e": {"Li": 0.91, "Fe": 1.88, "Rh": 1.53, "O": -1.04}, "charges_of_unlike_sites_e": {"O1": -0.94, "O2": -1.07}, "mean_basin_volumes_Å3": {"Li": 3.4, "Fe": 7.6, "Rh": 11.2, "O": 13.0}}, "ground_state": {"method": "r²SCAN+U", "program": "our DFT code", "energy_above_hull_meV_per_atom": 32, "magnetic_order": "ferromagnetic"}, "notes_on_the_results": {"notes": ["The remaining notes are on the crystal's structure and ground state.", "The ground state's Fermi level lies about 0.7 eV below a gap of about 1.3 eV, with 2 holes between them for every 14 atoms.", "The crystal comes out as a metal with its U, which suits insulators: a U favours moments, and an order of charges or orbitals that would open a gap can be missed.", "The ground state leaves out spin–orbit coupling, which is strong on Rh, and can change or remove the moments, and with them the order and any gap."]}, "run_times": {"this_property": ["Our DFT code, r²SCAN+U single point with Bader charges (14 atoms, 676 k-points, spin-polarised): 47 s on 16 vCPUs (Intel Xeon)."]}}